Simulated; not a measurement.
{"formula": "SmErS2Br2", "space_group": "Pmm2", "property": "band gap", "method": {"name": "HSE06, without phonons or spin–orbit coupling", "program": "our DFT code", "known_error": "In our tests on six semiconductors with 4f electrons in the core, HSE06's gap was narrower than the measured one, mostly an edge of absorption, by 0.35 eV on average and by up to 0.6."}, "notes": ["Real 4f levels can lie within the gap, and absorb light below it.", "The remaining notes are on the crystal's structure and ground state.", "Sm and Er are calculated as trivalent, with their 4f electrons held in the core, so those moments and levels are left out. Their PAW files are pslibrary's, regenerated with an added f projector that was set by agreement with VASP.", "Sm's empty 4f level may really lie below the conduction band, and narrow the gap."], "caution": "The crystal's structure or ground state is in some doubt; see the notes after the results.", "structure": {"cell": {"a": 4.089, "b": 5.375, "c": 8.016}, "sites": [["Sm", "1a", 0, 0, 0], ["Er", "1d", 0.5, 0.5, 0.2882], ["S", "1b", 0, 0.5, 0.0658], ["S", "1c", 0.5, 0, 0.2383], ["Br", "1b", 0, 0.5, 0.5249], ["Br", "1c", 0.5, 0, 0.751]], "relaxed_in": "r²SCAN+rVV10", "starting_structure": "a calculated one from the Open Quantum Materials Database"}, "values": {"band_gap_eV": 3.69, "gap_type": "direct", "valence_top_at": "Γ", "conduction_bottom_at": "Γ", "least_direct_gap_eV": 3.69}, "ground_state": {"method": "r²SCAN+rVV10", "program": "our DFT code", "energy_above_hull_meV_per_atom": 37, "band_gap_eV": 3.08, "magnetic_order_without_4f_moments": "none"}, "notes_on_the_results": {"notes": ["The remaining notes are on the crystal's structure and ground state.", "The crystal's relaxation moved far from the starting structure."]}, "run_times": {"this_property": ["Our DFT code, HSE06 single point with band energies (6 atoms, 32 k-points, bands at 1 k-point): 31 s on 16 vCPUs (Intel Xeon)."]}}